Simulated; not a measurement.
{"formula": "Ba2Zn(PO4)2", "space_group": "C2/m", "property": "refractive index and optical absorption", "method": {"name": "r²SCAN by independent particles, moved to HSE06's gap, without excitons, local fields, phonons or spin–orbit coupling", "program": "dft", "known_error": "In our tests on 54 crystals with direct gaps over 1.2 eV, it missed the refractive index measured below the gap by 3% on average, while Abbe numbers were about a quarter too high, and absorption near the edge was often only half the measured."}, "notes": ["The remaining notes are on the crystal's structure and ground state.", "The gap in r²SCAN is typically 20 to 30% too narrow, by our tests."], "structure": {"cell": {"a": 12.203, "b": 5.199, "c": 6.877, "beta": 105.4}, "sites": [["Ba", "4i", 0.3258, 0, 0.2862], ["Zn", "2a", 0, 0, 0], ["P", "4i", 0.3644, 0, 0.798], ["O", "4i", 0.2438, 0, 0.654], ["O", "4i", 0.453, 0, 0.6788], ["O", "8j", 0.1249, 0.2583, 0.0638]], "relaxed_in": "r²SCAN", "starting_structure": "a calculated one, made by putting other elements into a structure from the Materials Project or the Crystallography Open Database and relaxing it with the learned potential PET-OMat"}, "values": {"refractive_index_at_long_wavelengths": 1.63, "electronic_permittivity": 2.65, "refractive_index_at_589_nm": 1.64, "refractive_index_at_589_nm_by_polarisation": {"at 3° from c": 1.63, "along b": 1.64, "nearly perpendicular to the bc plane": 1.65}, "birefringence_at_long_wavelengths": 0.021, "birefringence_at_589_nm": 0.022, "abbe_number": 67, "onset_of_direct_absorption_at_1_per_μm_eV": 6.63, "onset_above_band_gap_eV": 1.2, "onset_of_direct_absorption_at_10_per_μm_eV": 7.4, "direct_absorption_at_589_nm_per_μm": 0, "efficiency_of_an_ideal_solar_cell_0.5_μm_thick_by_direct_absorption_percent": 0.0}, "ground_state": {"method": "r²SCAN", "program": "dft", "energy_above_hull_meV_per_atom": 37, "magnetic_order": "none"}, "notes_on_the_results": {"notes": ["Every transition is moved up by 1.27 eV, which makes the least direct gap 5.70 eV, as in HSE06. The band gap in HSE06 is 5.43 eV, and without phonons nothing is absorbed between the two.", "The transition across r²SCAN's least direct gap, at Γ, is forbidden or nearly so: its Kane energy 2|p|²/m is under 0.01 eV. The first transition at that point whose mean Kane energy is 1 eV or more lies 1.35 eV higher.", "Direct absorption that is under 1 per μm, but can still matter in a thick piece, begins at the least direct gap of 5.70 eV.", "Some polarisation reaches 1 per μm at 6.57 eV, and at 6.72 eV all of them do, a spread of 0.15 eV. The first polarisation lies at 48° from c and the last at 20° from c, 68° apart.", "Up to 13 eV, the mean ε₂, smoothed, has peaks of 0.97 at 8.1 eV, 2.5 at 9.4 eV and 3.1 at 11.2 eV.", "The onsets share the error of HSE06's gap. In our tests on crystals other than halides to which it gave 4 to 6 eV, HSE06 missed 14 measured band gaps by 0.4 eV on average, nearly always too narrow, and 28 edges of absorption by as much, either way."]}, "run_times": {"this_property": ["HSE06 single point with band energies (13 atoms, 30 k-points, bands at 4 k-points): 16 s on 16 vCPUs (AMD EPYC).", "r²SCAN single point with independent-particle optics, 2 runs (13 atoms, 100 k-points): 23 s (1 k-point for the optics, 35 empty bands) and 7.7 min (54 empty bands) on 4 vCPUs (AMD EPYC).", "Together these used 37 vCPU-minutes."]}}